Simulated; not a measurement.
{"material": "amorphous In₇₁Sn₂₉ oxide", "nominal_atomic_percent": {"In": 26.84, "O": 62.19, "Sn": 10.96}, "how_its_cells_were_made": "The learned potential PET-MAD-S 1.6 cooled 6 melts of about 100 atoms (starting temperature 3400 to 4100 K) at 75 to 260 K/ps, with its pressure corrected to DFT's, to 45% of their starting temperature, and then to 300 K in a few ps. VASP, in r²SCAN+rVV10 without spin, then relaxed each glass's atoms and volume at 0 K. Springs kept the hot anions from pairing. So fast a quench leaves more disorder than a real glass has, and the composition may really crystallise or unmix.", "cell": "Number 6 of 6. One cell's values scatter about the glass's.", "atoms_in_the_cell": {"In": 28, "O": 64, "Sn": 11}, "structure": {"method": "A learned potential's quench, last relaxed in r²SCAN+rVV10 by our DFT code.", "cubic_cell_side_angstrom": 11.056, "positions_angstrom": {"In": [[9.71, 1.45, 5.31], [4.36, 1.57, 5.0], [8.42, 8.91, 8.73], [5.5, 5.25, 4.79], [6.34, 5.12, 1.37], [9.58, 2.9, 1.31], [0.59, 5.42, 1.14], [0.71, 3.7, 4.02], [6.92, 1.77, 2.6], [2.21, 9.93, 8.94], [8.99, 10.33, 2.64], [6.34, 7.89, 6.34], [5.22, 8.35, 10.63], [3.31, 5.53, 10.18], [7.06, 10.77, 5.27], [1.06, 8.89, 1.36], [9.4, 4.32, 9.33], [3.62, 6.7, 2.6], [6.37, 5.79, 8.83], [7.39, 3.25, 6.44], [5.54, 10.69, 8.23], [4.4, 10.96, 1.94], [10.38, 9.19, 5.84], [1.69, 2.24, 10.37], [7.67, 0.48, 10.64], [9.12, 5.8, 4.01], [4.06, 3.53, 7.58], [0.71, 4.5, 7.21]], "O": [[2.32, 4.11, 0.49], [9.19, 10.51, 4.76], [2.79, 10.69, 7.01], [0.15, 5.28, 5.3], [9.51, 7.72, 10.12], [10.7, 7.27, 1.61], [9.68, 5.02, 0.23], [0.44, 1.94, 0.97], [4.42, 6.49, 0.69], [0.93, 9.11, 10.36], [7.67, 4.3, 8.23], [10.76, 0.21, 6.8], [9.18, 10.79, 9.42], [6.84, 10.59, 3.15], [5.92, 0.89, 0.74], [0.37, 2.74, 5.99], [3.41, 2.15, 9.06], [5.24, 6.04, 6.73], [1.77, 5.5, 2.95], [1.09, 0.75, 8.89], [10.58, 1.9, 3.47], [4.31, 10.57, 4.13], [5.35, 3.42, 5.88], [4.61, 4.75, 2.94], [7.4, 8.51, 4.7], [6.76, 9.6, 9.92], [4.95, 4.27, 9.31], [5.57, 0.7, 6.41], [7.64, 1.82, 4.71], [8.6, 0.96, 1.49], [7.46, 7.24, 7.92], [2.37, 10.61, 1.76], [7.59, 4.94, 5.09], [10.27, 8.59, 7.77], [1.97, 7.93, 8.15], [8.91, 2.04, 7.18], [1.66, 0.26, 4.67], [7.7, 6.45, 2.47], [6.31, 1.39, 9.17], [7.13, 9.78, 7.14], [4.5, 7.03, 9.07], [10.61, 5.77, 8.33], [5.27, 7.17, 3.8], [5.15, 3.6, 0.68], [3.39, 1.65, 0.62], [10.98, 10.24, 2.45], [2.24, 2.52, 3.21], [4.29, 8.61, 6.37], [2.2, 8.15, 3.08], [9.09, 2.34, 10.2], [7.66, 3.57, 1.93], [4.85, 1.91, 3.03], [8.1, 8.79, 1.52], [2.92, 2.45, 6.2], [10.3, 4.51, 2.73], [2.63, 5.08, 7.95], [1.43, 6.41, 10.53], [1.32, 8.6, 5.57], [7.05, 6.39, 10.87], [5.09, 8.96, 1.6], [10.23, 7.55, 4.39], [4.14, 10.0, 9.65], [2.83, 6.27, 5.36], [0.18, 3.13, 8.85]], "Sn": [[6.59, 8.42, 2.88], [1.5, 1.1, 6.6], [2.92, 9.68, 5.19], [3.6, 3.24, 1.94], [0.25, 7.48, 9.2], [8.85, 7.0, 0.76], [4.95, 2.17, 10.38], [1.07, 0.83, 2.65], [3.41, 6.93, 7.19], [10.11, 1.28, 8.65], [1.13, 6.9, 4.42]]}}, "density": {"method": "The volume that VASP's r²SCAN+rVV10 gave after the learned potential's quench.", "known_error": "It was 4% from the measured density (root mean square) in 45 oxide glasses and dense films.", "g_per_cm3": 6.81}, "thermal_conductivity": {"method": "Calculated by the harmonic theory of Allen and Feldman, in r²SCAN+rVV10 without spin, by our plane-wave PAW DFT code. That relaxed the cell's atoms again at its volume, to 0.003 eV/Å, and found its force constants by perturbation theory, at 500 eV and Γ. They were interpolated to 4×4×4 wavevectors, with the long-ranged forces of the Born charges. A mode's diffusivity sums its couplings to the others by the heat flux, and we gave that sum's delta function a Gaussian's standard deviation of 1 meV, which is four spacings of the lower half of the modes. The modes have Bose–Einstein statistics, and the structure is frozen at every temperature. Anharmonicity, the long free paths of sound waves, any electrons' heat and a film's interfaces are left out.", "known_error": "It usually reads low, and it failed its check on films. For about 55 bulk oxide glasses at room temperature, it gave a median 0.8 of the measured value, and 0.65 to 1.1 for eight in ten. About a quarter of those were measured as diffusivities, which we multiplied by our own heat capacities. For 19 oxide and nitride films the median was 0.8 too, but that range was 0.5 to 1.6, and it predicted the changes between one laboratory's films no better than assuming none. In–Zn and In–Ga–Zn oxides read 0.45 to 0.75, and no oxide of Hf or Zr could be checked. Other temperatures are nearly unchecked, and the cold values can be much lower still, as Si₃N₄'s was at 100 K.", "at_300_k_w_per_m_k": 0.819, "along_x_y_and_z_at_300_k_w_per_m_k": [0.842, 0.785, 0.83], "by_temperature_w_per_m_k": {"100 K": 0.447, "150 K": 0.594, "200 K": 0.698, "250 K": 0.77, "300 K": 0.819, "400 K": 0.879, "500 K": 0.911, "600 K": 0.929}}, "dielectric_response": {"method": "Perturbation theory in r²SCAN+rVV10 by our DFT code, on a shifted 2×2×2 mesh, with the ions' part from the harmonic modes at Γ. One soft mode can dominate that part in a cell.", "known_error": "These weren't themselves checked against measurements. In 356 oxide cells both constants were a median 2% above those of a method in VASP, whose static constant erred by about 25% against measured oxides. That one was 1.6 to 1.8 times too high for five of nine films with much La or Zr, and only 0.4 to 0.6 of the four highest measured constants, those of Nb₂O₅, SrTa₂O₆, LaLuO₃ and a bismuth borate.", "electronic_dielectric_constant": 4.46, "static_dielectric_constant": 14.4, "mean_born_charges_e": {"In": 3.29, "O": -2.14, "Sn": 4.05}}, "notes_on_the_results": {"remarks": ["4 of the 6 melts showed Bragg peaks at first, and ended amorphous only when cooled again, faster."]}, "run_times": ["r²SCAN+rVV10 relaxation, perturbation theory with a field and Allen–Feldman sums in our DFT code (103 atoms): 553 s on 16 vCPUs (AMD EPYC)."]}